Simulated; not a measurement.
{"formula": "BaSi2B2O8", "space_group": "Pnma", "property": "effective masses", "method": {"name": "r²SCAN without spin–orbit coupling or phonons, as the bare bands' conductivity masses, averaged over each edge's carriers at 300 K", "program": "The DFT code and BoltzTraP2 26.3.1", "known_error": "We have no test on bands as narrow as its holes', whose masses depend strongly on the functional, and whose real carriers often hop as small polarons, while in our tests the electrons' masses of 12 semiconductors were 8% off HSE06's."}, "notes": ["A carrier's mass is the harmonic mean over directions.", "The distance to the next band is the least at one k-point, among the states within 0.1 eV of the edge.", "Coordinates of k are in the reciprocal axes of the conventional cell.", "The remaining notes are on the crystal's structure and ground state.", "The gap in r²SCAN is typically 20 to 30% too narrow, by our tests."], "structure": {"cell": {"a": 8.162, "b": 8.205, "c": 9.065}, "sites": [["Ba", "4c", 0.1118, 0.25, 0.0825], ["Si", "8d", 0.0739, 0.0668, 0.6891], ["B", "8d", 0.2278, 0.0868, 0.4106], ["O", "4c", 0.2887, 0.25, 0.3782], ["O", "4c", 0.4973, 0.25, 0.8113], ["O", "8d", 0.0692, 0.0649, 0.3387], ["O", "8d", 0.1475, 0.0305, 0.8524], ["O", "8d", 0.2199, 0.0487, 0.5692]], "relaxed_in": "r²SCAN", "starting_structure": "a measured one from the Crystallography Open Database"}, "values": {"electron_mass_mₑ": 0.54, "electron_masses_by_direction_mₑ": {"along a": 0.49, "along c": 0.56, "along b": 0.58}, "electron_density_of_states_mass_mₑ": 0.53, "effective_density_of_conduction_states_at_300_K_per_cm3": 9.7e+18, "conduction_bottom_at": "Γ", "distance_to_the_next_conduction_band_eV": 0.91, "hole_mass_mₑ": 11, "hole_masses_by_direction_mₑ": {"along a": 7.8, "along c": 12, "along b": 17}, "hole_density_of_states_mass_mₑ": 13, "effective_density_of_valence_states_at_300_K_per_cm3": 1.2e+21, "valence_top_at": "near k = (0, 0, 0.39)", "distance_to_the_next_valence_band_eV": 0.0}, "ground_state": {"method": "r²SCAN", "program": "dft", "energy_above_hull_meV_per_atom": 0, "magnetic_order": "none"}, "run_times": {"this_property": ["r²SCAN single point with band energies, 6 runs (52 atoms, 3×3×3 k-mesh): from 8 s (bands at 1 k-point) to 76 s (bands at 320 k-points) on 16 vCPUs (AMD EPYC), summing to 4.4 min.", "BoltzTraP2, band interpolation and Boltzmann transport (52 atoms, 9 bands, 250 irreducible k-points): 4 s on 4 vCPUs (AMD EPYC).", "Together these used 71 vCPU-minutes."]}}